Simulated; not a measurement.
{"formula": "C14H30CoN2O16", "space_group": "P-1", "property": "Bader charges", "method": {"name": "r²SCAN+U+rVV10 (U = 2.3 eV on Co), with Bader's analysis of the density", "program": "our DFT code", "known_error": "In our tests on over 100 crystals, our DFT code's and VASP's mean charges of an element differed by 0.01 e in the median, and by about 0.3 e at most, in perchlorates, where our DFT code's match a calculation with all the electrons."}, "notes": ["Sites are numbered by element in the order of the structure's list, and are given only where an element's atoms differ by 0.05 e or more.", "A Bader charge is not an oxidation state: in a salt it's usually smaller, and in an alloy it also counts how the atoms share the space.", "Our own script averages the atoms' charges, and gives any maximum of the density on a bond between two like atoms of a non-metal or metalloid to those atoms.", "The remaining notes are on the crystal's structure and ground state.", "In our tests on oxides, the gap in r²SCAN with a U missed measured ones by 0.5 eV on average, and was about as often too wide as too narrow.", "r²SCAN+U+rVV10 can choose the wrong magnetic order, or give one to a crystal that really has none."], "caution": "The crystal's structure or ground state is in some doubt; see the notes after the results.", "structure": {"cell": {"a": 6.631, "b": 8.567, "c": 9.851, "alpha": 103.53, "beta": 100.2, "gamma": 105.62}, "sites": [["N", "2i", 0.1739, 0.0521, 0.6289], ["H", "2i", -0.0082, 0.1915, 0.7241], ["H", "2i", -0.0126, 0.4636, 0.8991], ["H", "2i", 0.0806, 0.251, 0.5796], ["H", "2i", 0.1266, 0.9638, 0.6829], ["H", "2i", 0.2054, 0.2801, 0.9508], ["H", "2i", 0.2899, 0.8525, 0.0027], ["H", "2i", 0.219, 0.5483, 0.8875], ["H", "2i", 0.2714, 0.0786, 0.4425], ["H", "2i", 0.3148, 0.9056, 0.4978], ["H", "2i", 0.3524, 0.9946, 0.1574], ["H", "2i", 0.3299, 0.7651, 0.1964], ["H", "2i", 0.3264, 0.1384, 0.6897], ["H", "2i", 0.382, 0.5701, 0.4906], ["H", "2i", 0.3661, 0.6122, 0.2497], ["H", "2i", 0.3779, 0.2117, 0.0218], ["Co", "1a", 0, 0, 0], ["C", "2i", 0.0125, 0.1429, 0.6172], ["C", "2i", 0.055, 0.4152, 0.3795], ["C", "2i", 0.1249, 0.3201, 0.2576], ["C", "2i", 0.1627, 0.6235, 0.6162], ["C", "2i", 0.2008, 0.9745, 0.4839], ["C", "2i", 0.2141, 0.5396, 0.4949], ["C", "2i", 0.3452, 0.7503, 0.7392], ["O", "2i", 0.0228, 0.161, 0.2067], ["O", "2i", 0.1293, 0.451, 0.9108], ["O", "2i", 0.2318, 0.8976, 0.0828], ["O", "2i", 0.2408, 0.1752, 0.9472], ["O", "2i", 0.2772, 0.4002, 0.2171], ["O", "2i", 0.3599, 0.7311, 0.864], ["O", "2i", 0.4127, 0.7373, 0.2735], ["O", "2i", 0.4742, 0.8654, 0.7093]], "relaxed_in": "r²SCAN+U+rVV10 (U = 2.3 eV on Co)", "starting_structure": "a measured one from the Crystallography Open Database"}, "values": {"mean_charges_e": {"N": -1.13, "H": 0.44, "Co": 1.47, "C": 0.57, "O": -1.26}, "charges_of_unlike_sites_e": {"H1": 0.12, "H2": 0.59, "H3": 0.05, "H4": 0.49, "H5": 0.64, "H6": 0.64, "H7": 0.64, "H8": 0.08, "H9": 0.13, "H10": 0.65, "H11": 0.61, "H12": 0.54, "H13": 0.08, "H14": 0.64, "H15": 0.64, "C1": 0.29, "C2": -0.04, "C3": 1.75, "C4": -0.04, "C5": 0.27, "C6": -0.02, "C7": 1.76}, "mean_basin_volumes_Å3": {"N": 10.1, "H": 3.1, "Co": 9.5, "C": 7.8, "O": 16.5}}, "ground_state": {"method": "r²SCAN+U+rVV10", "program": "our DFT code", "energy_above_hull_meV_per_atom": 98, "magnetic_order": "ferromagnetic", "kind_of_order_is_decided_in_this_method": false}, "notes_on_the_results": {"notes": ["The remaining notes are on the crystal's structure and ground state.", "Its volume ends 5% smaller and its cell's b ends 6% shorter than in the measured structure from which it began. The calculation leaves out thermal and zero-point expansion.", "The lowest calculated mixture of competing phases rests on the fitted energy of Co, with which that metal's compounds are usually off by 0.1 eV for each of its atoms, and seldom by over 0.3. Alloys and other metal-rich compounds of Co are left out in r²SCAN+U+rVV10, and one of them might lower the mixture.", "The magnetic order is undecided, since the lowest states are too close to rank with confidence."]}, "run_times": {"this_property": ["Our DFT code, r²SCAN+U+rVV10 single point with Bader charges (63 atoms, 96 k-points, spin-polarised): 2.4 min on 16 vCPUs (AMD EPYC)."]}}